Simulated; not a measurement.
{"formula": "Ti4GeC2As", "space_group": "P-6m2", "property": "electric field gradients and quadrupole couplings", "method": {"name": "r²SCAN", "program": "dft", "known_error": "In our tests on 74 crystals, 83 quadrupole couplings of various elements lay typically 10% from the measured ones, and within 25% four times in five, though small ones can be far off."}, "notes": ["The gradients are for atoms at rest. Vzz is the tensor's principal value of largest size. A coupling is the size of eQVzz/h, for the isotope's tabulated quadrupole moment Q (Stone, IAEA, INDC(NDS)-0833, 2021). A site's number counts its element's sites in the structure's order."], "caution": "Some of these results are doubtful; see the notes after them.", "values": {"sites": {"Ti1": {"Vzz_1e21_V_per_m2": 0.25, "asymmetry": 0.0, "isotope": "49Ti", "quadrupole_coupling_size_MHz": 1.49, "highest_NQR_line_MHz": 0.319}, "Ti2": {"Vzz_1e21_V_per_m2": 0.84, "asymmetry": 0.0, "isotope": "49Ti", "quadrupole_coupling_size_MHz": 5.01, "highest_NQR_line_MHz": 1.07}, "Ge": {"Vzz_1e21_V_per_m2": -22.0, "asymmetry": 0.0, "isotope": "73Ge", "quadrupole_coupling_size_MHz": 104, "highest_NQR_line_MHz": 17.4}, "C": {"Vzz_1e21_V_per_m2": 0.14, "asymmetry": 0.0}, "As": {"Vzz_1e21_V_per_m2": -10.4, "asymmetry": 0.0, "Vzz_axis": "along c", "isotope": "75As", "quadrupole_coupling_size_MHz": 77.9, "highest_NQR_line_MHz": 38.9}}}, "structure": {"cell": {"a": 3.149, "c": 12.391}, "sites": [["Ti", "2g", 0, 0, 0.3499], ["Ti", "2h", "1/3", "2/3", 0.1659], ["Ge", "1a", 0, 0, 0], ["C", "2i", "2/3", "1/3", 0.257], ["As", "1d", "1/3", "2/3", 0.5]], "relaxed_in": "r²SCAN", "starting_structure": "a calculated one from the Open Quantum Materials Database"}, "ground_state": {"method": "r²SCAN", "program": "dft", "energy_above_hull_meV_per_atom": 32, "magnetic_order": "none"}, "notes_on_the_results": {"notes": ["By Löwdin's projections, As's p orbital along the axis of Vzz holds 1.38 electrons, and the two across it 1.21 each on average. These counts move charge from anions to cations, so they compare only between sites with like neighbours, and to about 0.03 electron. In our tests an imbalance of under 0.2 electron followed the gradient poorly.", "At Ti1, Ti2, Ge and C, a coarser mesh of k-points may change the gradient by up to a quarter, or by 0.04 × 10²¹ V/m² where it is small."]}, "run_times": {"this_property": ["r²SCAN single point with electric field gradients (8 atoms, 4,732 k-points): 13 s on 16 vCPUs (AMD EPYC).", "r²SCAN single point with electric field gradients (8 atoms, 2,400 k-points): 35 s on 4 vCPUs (AMD EPYC).", "r²SCAN single point (8 atoms, 1,024 k-points): 26 s on 4 vCPUs (AMD EPYC).", "Together these used 7.5 vCPU-minutes."]}}